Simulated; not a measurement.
{"formula": "CsAgTiTe3", "space_group": "P2_1/m", "property": "orbital make-up of the electronic states", "method": {"name": "r²SCAN+rVV10, with Löwdin's projections of the states", "program": "our DFT code", "known_error": "In our tests on 61 crystals, our DFT code and VASP agreed within 0.05 eV on a centre and 1 point on a share nine times in ten, but another choice of orbitals often changes a share by 10 to 60% of itself, and typically moves a centre by 0.1 eV, or by 0.3 for an early metal's d and 0.7 for a metal's p."}, "notes": ["Our DFT code projects the states on free atoms' orbitals, made orthogonal by Löwdin's method, and our own script averages over energy, so counts and shares are approximate.", "A shell's centre is the mean energy of the middle 80% of its filled states, over all its element's atoms, and its marks are the means around their 10% and 90% points. Its count includes its share of the bonds, so a formally empty shell has one too.", "Energies are from the valence-band top, and states are counted down to −12 eV, or −17 for Cs 5p, Ti 3d, Te 5s and Te 5p. A shell may have gaps between its marks, so its centre is a mean and needn't be a level. Weight in a distant band can pull a mark far out, and the centre too.", "The shares of the highest filled and the lowest empty state are means over any states that are degenerate with them. Those within 0.3 eV can differ, since a flatter band nearby can outweigh that state.", "The rest of the states lies in shells that aren't named, such as most elements' outer s, or in no orbital, as between the atoms. Most metals' empty p shells aren't projected on, so their neighbours' counts and shares take in part of that weight.", "The empty d shell of Cs isn't projected on, so the other atoms' shares take in part of that weight.", "These states are calculated without spin–orbit coupling, which would split Cs 5p and Te 5p, and could mix or swap the make-up of the band edges.", "The remaining notes are on the crystal's structure and ground state.", "The ground state's two gaps alone don't show whether spin–orbit coupling has inverted the bands.", "r²SCAN+rVV10 puts Cu's and Ag's filled d levels too high, so such a compound's gap is typically 0.6 to 1.1 eV too narrow, and can close."], "values": {"filled_shells": {"Cs 5p": {"electrons_per_atom": 6.0, "centre_eV": -9.27, "lower_mark_eV": -9.6, "upper_mark_eV": -9.1}, "Ag 4d": {"electrons_per_atom": 9.9, "centre_eV": -4.78, "lower_mark_eV": -5.5, "upper_mark_eV": -3.1}, "Ti 3d": {"electrons_per_atom": 2.7, "centre_eV": -2.36, "lower_mark_eV": -5.5, "upper_mark_eV": -0.8}, "Te 5s": {"electrons_per_atom": 1.8, "centre_eV": -11.29, "lower_mark_eV": -11.9, "upper_mark_eV": -8.6}, "Te 5p": {"electrons_per_atom": 4.7, "centre_eV": -2.68, "lower_mark_eV": -4.8, "upper_mark_eV": -1.0}}, "shares_within_0.3_eV_of_the_valence_band_top_percent": {"Te 5p": 60, "Ti 3d": 32, "Ag 4d": 5, "the rest": 2}, "shares_within_0.3_eV_of_the_conduction_band_bottom_percent": {"Ti 3d": 83, "Te 5p": 10, "Te 5s": 1, "Ag 4d": 1, "the rest": 6}, "shares_of_the_highest_filled_state_percent": {"Te 5p": 54, "Ti 3d": 40, "Ag 4d": 4, "the rest": 1}, "shares_of_the_lowest_empty_state_percent": {"Ti 3d": 83, "Te 5p": 6, "Te 5s": 1, "the rest": 10}}, "structure": {"cell": {"a": 9.39, "b": 4.121, "c": 11.042, "beta": 116.4}, "sites": [["Cs", "2e", 0.0215, 0.25, 0.2762], ["Ag", "2e", 0.5345, 0.25, 0.6027], ["Ti", "2e", 0.466, 0.25, 0.1637], ["Te", "2e", 0.3514, 0.25, 0.8779], ["Te", "2e", 0.6862, 0.25, 0.4259], ["Te", "2e", 0.7543, 0.25, 0.8706]], "relaxed_in": "r²SCAN+rVV10", "starting_structure": "a calculated one, made by putting other elements into a structure from the Materials Project or the Crystallography Open Database and relaxing it with the learned potential PET-OMat"}, "ground_state": {"method": "r²SCAN+rVV10", "program": "our DFT code", "energy_above_hull_meV_per_atom": 36, "magnetic_order": "none"}, "notes_on_the_results": {"notes": ["The highest energy at which Cs 5p holds most of the states is −8.94 eV, and the next band begins 3.25 eV above that."]}, "run_times": {"this_property": ["Our DFT code, r²SCAN+rVV10 single point with density of states (12 atoms, 84 k-points, 588-point k-mesh for the density of states): 88 s on 16 vCPUs (Intel Xeon)."]}}